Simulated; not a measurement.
{"formula": "Y2ZrSb3", "space_group": "I4/mmm", "property": "electric field gradients and quadrupole couplings", "method": {"name": "r²SCAN+rVV10", "program": "dft", "known_error": "In our tests on 74 crystals, 83 quadrupole couplings of various elements lay typically 10% from the measured ones, and within 25% four times in five, though small ones can be far off."}, "notes": ["The gradients are for atoms at rest. Vzz is the tensor's principal value of largest size. A coupling is the size of eQVzz/h, for the isotope's tabulated quadrupole moment Q (Stone, IAEA, INDC(NDS)-0833, 2021). A site's number counts its element's sites in the structure's order.", "Spin–orbit coupling is left out, which can move the gradients at and beside Sb. In our tests it moved some heavy elements' by next to nothing, and Bi's in Bi₂Se₃ by over half."], "caution": "Some of these results are doubtful; see the notes after them.", "structure": {"cell": {"a": 4.281, "c": 18.114}, "sites": [["Y", "4e", 0, 0, 0.3323], ["Zr", "2a", 0, 0, 0], ["Sb", "2b", 0, 0, 0.5], ["Sb", "4e", 0, 0, 0.1621]], "relaxed_in": "r²SCAN+rVV10", "starting_structure": "a calculated one from the Alexandria database"}, "values": {"sites": {"Y": {"Vzz_1e21_V_per_m2": 1.61, "asymmetry": 0.0}, "Zr": {"Vzz_1e21_V_per_m2": -4.46, "asymmetry": 0.0, "isotope": "91Zr", "quadrupole_coupling_size_MHz": 19.0, "highest_NQR_line_MHz": 5.69}, "Sb1": {"Vzz_1e21_V_per_m2": -7.94, "asymmetry": 0.0, "Vzz_axis": "along c (towards a neighbouring Y)", "isotope": "121Sb", "quadrupole_coupling_size_MHz": 104, "highest_NQR_line_MHz": 31.3}, "Sb2": {"Vzz_1e21_V_per_m2": 2.94, "asymmetry": 0.0, "Vzz_axis": "along c (along its bonds to Y and Zr)", "isotope": "121Sb", "quadrupole_coupling_size_MHz": 38.6, "highest_NQR_line_MHz": 11.6}}}, "ground_state": {"method": "r²SCAN+rVV10", "program": "dft", "energy_above_hull_meV_per_atom": 67, "magnetic_order": "none"}, "notes_on_the_results": {"notes": ["By Löwdin's projections, Sb1's p orbital along the axis of Vzz holds 1.32 electrons, and the two across it 1.28 each on average; Sb2's p orbital along the axis of Vzz holds 1.31 electrons, and the two across it 1.33 each on average. These counts move charge from anions to cations, so they compare only between sites with like neighbours, and to about 0.03 electron. In our tests an imbalance of under 0.2 electron followed the gradient poorly.", "At Y and Zr, a coarser mesh of k-points may change the gradient by up to a quarter, or by 0.04 × 10²¹ V/m² where it is small."]}, "run_times": {"this_property": ["r²SCAN+rVV10 single point with electric field gradients (6 atoms, 2,352 k-points): 30 s on 16 vCPUs (Intel Xeon).", "r²SCAN+rVV10 single point with electric field gradients (6 atoms, 1,125 k-points): 19 s on 4 vCPUs (Intel Xeon).", "r²SCAN+rVV10 single point (6 atoms, 512 k-points): 24 s on 4 vCPUs (Intel Xeon).", "Together these used 11 vCPU-minutes."]}}